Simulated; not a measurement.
{"formula": "YInV2O8", "space_group": "I-4m2", "property": "refractive index and optical absorption", "method": {"name": "r²SCAN by independent particles, moved to HSE06's gap, without excitons, local fields, phonons or spin–orbit coupling", "program": "dft", "known_error": "In our tests on 54 crystals with direct gaps over 1.2 eV, it missed the refractive index measured below the gap by 3% on average, while Abbe numbers were about a quarter too high, and absorption near the edge was often only half the measured."}, "notes": ["The onsets share the error of HSE06's gap. In our tests on 35 oxides of early transition metals to which it gave over 4 eV, HSE06's gap was always wider than the measured one, mostly an edge of absorption, by 1.0 eV on average.", "The remaining notes are on the crystal's structure and ground state.", "In our tests on thirteen oxides of pentavalent V, the gap in r²SCAN was from 13% narrower than the measured one to 30% wider, and more often wider."], "values": {"refractive_index_at_long_wavelengths": 2.08, "electronic_permittivity": 4.34, "refractive_index_at_589_nm": 2.14, "refractive_index_at_589_nm_by_polarisation": {"across c": 2.08, "along c": 2.26}, "birefringence_at_long_wavelengths": 0.159, "birefringence_at_589_nm": 0.173, "abbe_number": 25, "onset_of_direct_absorption_at_1_per_μm_eV": 4.46, "onset_above_band_gap_eV": 0.29, "onset_of_direct_absorption_at_10_per_μm_eV": 4.81, "direct_absorption_at_589_nm_per_μm": 0, "efficiency_of_an_ideal_solar_cell_0.5_μm_thick_by_direct_absorption_percent": 0.0}, "structure": {"cell": {"a": 6.983, "c": 6.282}, "sites": [["Y", "2a", 0, 0, 0], ["In", "2c", 0, 0.5, 0.25], ["V", "2b", 0, 0, 0.5], ["V", "2d", 0, 0.5, 0.75], ["O", "8i", 0.1905, 0, 0.6718], ["O", "8i", 0.3134, 0, 0.0758]], "relaxed_in": "r²SCAN", "starting_structure": "a calculated one from the Alexandria database"}, "ground_state": {"method": "r²SCAN", "program": "dft", "energy_above_hull_meV_per_atom": 46, "magnetic_order": "none"}, "notes_on_the_results": {"notes": ["Every transition is moved up by 1.11 eV, which makes the least direct gap 4.17 eV, as in HSE06. That is also its band gap.", "The transition across r²SCAN's least direct gap, at Γ, is forbidden or nearly so: its Kane energy 2|p|²/m is under 0.01 eV. The first transition at that point whose mean Kane energy is 1 eV or more lies 2.36 eV higher.", "Some polarisation reaches 1 per μm at 4.44 eV, and at 4.62 eV all of them do, a spread of 0.17 eV. By axis, it is first reached at 4.44 eV across c and 4.62 eV along c.", "Up to 11 eV, the mean ε₂, smoothed by 0.1 eV, has peaks of 5.5 at 5.5 eV, 6.6 at 7.4 eV, 6.1 at 8.0 eV and 4.1 at 10.5 eV."]}, "run_times": {"this_property": ["HSE06 single point (12 atoms, 32 k-points): 10 s on 16 vCPUs (AMD EPYC).", "r²SCAN single point with independent-particle optics, 2 runs (12 atoms, 5×5×5 k-mesh): 17 s (1 k-point for the optics, 34 empty bands) and 1.8 min (50 empty bands, k·p interpolation between the k-points) on 4 vCPUs (AMD EPYC).", "Together these used 11 vCPU-minutes."]}}